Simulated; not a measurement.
{"material": "amorphous Mg₀.₉Ge₀.₁O₁.₁ on InGaAs₂", "family": "amorphous insulators on silicon, germanium and other cubic channels", "design": {"channel": "InGaAs2", "host": "Mg", "guest": "Ge", "share": 0.1, "nitrogen": 0}, "what": "one cell of amorphous Mg₀.₉Ge₀.₁O₁.₁", "formula": "Mg55Ge6O67", "method": "Quenched from the melt with the learned potential PET-MAD, which also gave the vibrations, and relaxed with its cell in r²SCAN (our DFT code). The gap with vibrations is from one snapshot, so its difference from the gap at rest is noisy. A gap is at Γ. It passes over one filled level for every 20 anions, and up to as many empty ones that are spread over fewer than ten atoms. The optical permittivity is from r²SCAN in VASP.", "check_against_measurements": {"summary": "This method failed its check, against internal photoemission from one group on 12 channels and photoemission from seven groups on silicon. Between channels, a change in the insulator's conduction edge over the channel's valence edge was 0.68 eV off (root mean square), where 0.5 was allowed and predicting no change gives 0.70. A change of insulator was 0.69 eV off for electrons, against 0.64, and 0.87 for holes, against 0.92. Without silica, both were about twice as far off as predicting no change. Against internal photoemission, the conduction edges of insulators other than silica lay 0.5 eV too low on silicon, on average, and 0.5 eV too high on germanium. Barriers for holes were 0.7 eV too high on average, and Al₂O₃'s and HfO₂'s on silicon 0.9 to 2.3 eV too high. Nine of the alloy channels weren't compared, SiGe among them. The channel's gap, which the barrier for electrons subtracts, is unchecked, as are the density, the permittivity and the bonds.", "properties": {}}, "caveats": ["By our own rule, a cell is partly crystallised if its cations' strongest Bragg peak is over half a perfect crystal's. Glassy ones have 0.15 to 0.4 of it, and some lie between.", "The hybrid's gaps of these glasses can miss those of real films by about 2 eV either way. Silica's is 9.9 eV against a measured 8.9 (Afanas'ev and Stesmans, 2000)."], "quench_ps": 15.0, "partly_crystallised": false, "density_g_cm3": 3.354, "optical_permittivity_zz": 2.962, "gap_ev": {"r2scan": 3.64, "hse06": 4.63, "dielectric_dependent_pbe0": 6.223, "dielectric_dependent_pbe0_with_vibrations": 6.204}, "cations": {"Ge": {"anions_around": 4.5, "median_bond_angstrom": 1.796}, "Mg": {"anions_around": 4.891, "median_bond_angstrom": 2.049}}, "largest_force_left_ev_angstrom": 0.05, "structure_from_learned_potential": {"lattice_angstrom": [[11.208, 0.0, 0.0], [0.0, 11.208, 0.0], [0.0, 0.0, 11.208]], "sites_fractional": [["O", 0.7744, 0.1047, 0.3465], ["Mg", 0.6266, 0.5673, 0.9573], ["O", 0.5552, 0.1393, 0.2079], ["Mg", 0.3232, 0.9233, 0.6534], ["O", 0.2596, 0.737, 0.0456], ["O", 0.6407, 0.8295, 0.7943], ["O", 0.3902, 0.5674, 0.1887], ["O", 0.6748, 0.351, 0.3166], ["Mg", 0.6983, 0.5198, 0.3095], ["Mg", 0.058, 0.169, 0.8727], ["O", 0.0876, 0.5583, 0.3343], ["O", 0.0671, 0.0861, 0.2625], ["O", 0.6905, 0.0992, 0.8654], ["O", 0.0972, 0.976, 0.9794], ["Mg", 0.7698, 0.9594, 0.788], ["O", 0.7189, 0.7822, 0.1517], ["Mg", 0.1557, 0.0611, 0.4196], ["O", 0.9681, 0.4277, 0.5477], ["Mg", 0.4505, 0.7913, 0.4228], ["Mg", 0.365, 0.594, 0.0023], ["Ge", 0.3586, 0.2945, 0.9495], ["Mg", 0.9865, 0.897, 0.8797], ["Mg", 0.3018, 0.2524, 0.4171], ["Mg", 0.4763, 0.7452, 0.7995], ["Mg", 0.8148, 0.6213, 0.1133], ["Mg", 0.0662, 0.2533, 0.2898], ["O", 0.9208, 0.0701, 0.818], ["Mg", 0.2389, 0.7594, 0.8654], ["Mg", 0.1822, 0.78, 0.4646], ["Mg", 0.2315, 0.4813, 0.8055], ["O", 0.6375, 0.5619, 0.7381], ["O", 0.0585, 0.2409, 0.7105], ["O", 0.7901, 0.6344, 0.9345], ["O", 0.7141, 0.7206, 0.5704], ["Mg", 0.3337, 0.6388, 0.613], ["O", 0.3929, 0.3739, 0.3461], ["O", 0.856, 0.0187, 0.1405], ["Mg", 0.7085, 0.7777, 0.3711], ["O", 0.5825, 0.6472, 0.3533], ["Mg", 0.8053, 0.3545, 0.4559], ["Mg", 0.7714, 0.2327, 0.2322], ["O", 0.2697, 0.9318, 0.4736], ["O", 0.8691, 0.8525, 0.3608], ["O", 0.8239, 0.886, 0.9492], ["Mg", 0.1069, 0.3725, 0.0135], ["Mg", 0.6507, 0.8211, 0.976], ["Mg", 0.9638, 0.4049, 0.7278], ["Mg", 0.9952, 0.2382, 0.5484], ["O", 0.3293, 0.3295, 0.7945], ["Mg", 0.8932, 0.5871, 0.5329], ["O", 0.4165, 0.2982, 0.1045], ["O", 0.3157, 0.6679, 0.4261], ["O", 0.5518, 0.9548, 0.017], ["Mg", 0.8956, 0.8901, 0.5336], ["O", 0.9154, 0.3411, 0.2995], ["Mg", 0.2711, 0.0313, 0.9159], ["O", 0.0635, 0.4592, 0.8615], ["O", 0.5711, 0.1514, 0.468], ["Mg", 0.6105, 0.0301, 0.3264], ["Mg", 0.588, 0.3713, 0.0978], ["O", 0.4324, 0.1471, 0.932], ["Mg", 0.1231, 0.1001, 0.0984], ["Mg", 0.0386, 0.0366, 0.6798], ["Mg", 0.3092, 0.4132, 0.1846], ["O", 0.9652, 0.7689, 0.1235], ["O", 0.9771, 0.2302, 0.0145], ["Mg", 0.28, 0.6936, 0.2397], ["O", 0.5451, 0.4166, 0.9335], ["Ge", 0.9889, 0.4752, 0.2403], ["O", 0.1356, 0.2686, 0.4478], ["O", 0.2042, 0.0474, 0.7422], ["O", 0.2773, 0.4383, 0.9913], ["O", 0.3073, 0.1176, 0.3155], ["O", 0.418, 0.8164, 0.2391], ["O", 0.8649, 0.588, 0.2871], ["Mg", 0.8412, 0.1088, 0.9859], ["O", 0.1954, 0.7599, 0.657], ["O", 0.8141, 0.3554, 0.8195], ["O", 0.7274, 0.253, 0.0648], ["Mg", 0.5311, 0.2643, 0.335], ["Mg", 0.5982, 0.1243, 0.0298], ["Mg", 0.9162, 0.0157, 0.3125], ["O", 0.7363, 0.505, 0.4981], ["Ge", 0.8447, 0.8686, 0.1073], ["O", 0.5615, 0.2901, 0.6765], ["O", 0.5924, 0.8938, 0.4254], ["O", 0.0653, 0.7368, 0.8556], ["O", 0.002, 0.0463, 0.5092], ["Mg", 0.6418, 0.388, 0.7929], ["Mg", 0.853, 0.3554, 0.9919], ["Ge", 0.4999, 0.1653, 0.6061], ["O", 0.4498, 0.7803, 0.6193], ["Mg", 0.5369, 0.6757, 0.1804], ["O", 0.3412, 0.6239, 0.816], ["Ge", 0.0397, 0.7345, 0.6874], ["Mg", 0.4321, 0.5409, 0.3773], ["Mg", 0.2974, 0.9409, 0.2845], ["O", 0.7561, 0.9733, 0.6147], ["O", 0.6588, 0.5334, 0.1325], ["O", 0.2868, 0.9936, 0.1066], ["Mg", 0.6058, 0.876, 0.606], ["Mg", 0.2323, 0.216, 0.6997], ["Mg", 0.8, 0.1944, 0.7512], ["O", 0.4876, 0.0253, 0.6723], ["Mg", 0.9905, 0.7284, 0.3097], ["O", 0.2467, 0.4796, 0.6195], ["O", 0.357, 0.2268, 0.5769], ["Mg", 0.9661, 0.5978, 0.906], ["Mg", 0.7599, 0.6885, 0.765], ["O", 0.4835, 0.5285, 0.5539], ["Ge", 0.6277, 0.5848, 0.579], ["Mg", 0.4065, 0.3931, 0.6444], ["O", 0.8224, 0.2357, 0.5817], ["O", 0.0091, 0.7282, 0.5185], ["Mg", 0.3876, 0.1302, 0.1582], ["Mg", 0.5183, 0.008, 0.8486], ["O", 0.961, 0.8732, 0.7024], ["O", 0.1292, 0.3781, 0.19], ["Mg", 0.4053, 0.8612, 0.0575], ["Mg", 0.134, 0.846, 0.1022], ["Mg", 0.7427, 0.1057, 0.5111], ["O", 0.1533, 0.8137, 0.282], ["O", 0.3658, 0.8873, 0.8529], ["O", 0.5168, 0.7008, 0.9923], ["Mg", 0.1319, 0.4561, 0.4875], ["O", 0.9442, 0.4906, 0.0825], ["O", 0.9242, 0.6204, 0.7121], ["O", 0.2089, 0.2088, 0.9716]]}, "structure_after_r2scan": {"lattice_angstrom": [[11.202, -0.276, 0.093], [-0.276, 11.467, 0.09], [0.093, 0.09, 10.972]], "sites_fractional": [["O", 0.7711, 0.1138, 0.3466], ["Mg", 0.6202, 0.5626, 0.9488], ["O", 0.5394, 0.1227, 0.2063], ["Mg", 0.329, 0.9256, 0.653], ["O", 0.2536, 0.7358, 0.0485], ["O", 0.6435, 0.8226, 0.7887], ["O", 0.3799, 0.5713, 0.194], ["O", 0.6495, 0.3531, 0.2889], ["Mg", 0.6911, 0.5156, 0.312], ["Mg", 0.066, 0.1507, 0.887], ["O", 0.0919, 0.5737, 0.3197], ["O", 0.05, 0.0953, 0.2625], ["O", 0.6971, 0.099, 0.8643], ["O", 0.0921, 0.9774, 0.9886], ["Mg", 0.7718, 0.9589, 0.7896], ["O", 0.7137, 0.7759, 0.157], ["Mg", 0.148, 0.0374, 0.4005], ["O", 0.9713, 0.4467, 0.5515], ["Mg", 0.4562, 0.7831, 0.4219], ["Mg", 0.3538, 0.601, 0.0082], ["Ge", 0.3984, 0.3137, 0.948], ["Mg", 0.9843, 0.8904, 0.8876], ["Mg", 0.2828, 0.2487, 0.4142], ["Mg", 0.4726, 0.7532, 0.8015], ["Mg", 0.809, 0.6218, 0.1125], ["Mg", 0.0528, 0.261, 0.2819], ["O", 0.9253, 0.0629, 0.8227], ["Mg", 0.235, 0.7569, 0.8632], ["Mg", 0.1861, 0.7828, 0.4687], ["Mg", 0.2402, 0.4776, 0.8061], ["O", 0.6437, 0.5519, 0.7405], ["O", 0.0645, 0.2381, 0.7165], ["O", 0.7877, 0.6301, 0.9329], ["O", 0.7195, 0.713, 0.5672], ["Mg", 0.3323, 0.6398, 0.6182], ["O", 0.383, 0.375, 0.3557], ["O", 0.8365, 0.0119, 0.1376], ["Mg", 0.7082, 0.7765, 0.36], ["O", 0.58, 0.6437, 0.3551], ["Mg", 0.8325, 0.3667, 0.4752], ["Mg", 0.7685, 0.2478, 0.2409], ["O", 0.2749, 0.9354, 0.4729], ["O", 0.8685, 0.8578, 0.3573], ["O", 0.8197, 0.8741, 0.9477], ["Mg", 0.1225, 0.3556, 0.0068], ["Mg", 0.6473, 0.8175, 0.974], ["Mg", 0.9798, 0.4002, 0.7274], ["Mg", 0.0062, 0.2182, 0.5497], ["O", 0.3401, 0.3315, 0.7944], ["Mg", 0.8907, 0.5958, 0.5325], ["O", 0.4262, 0.3063, 0.1176], ["O", 0.3106, 0.6678, 0.4312], ["O", 0.5547, 0.9495, 0.0108], ["Mg", 0.8967, 0.894, 0.5327], ["O", 0.9084, 0.3537, 0.3018], ["Mg", 0.2728, 0.0289, 0.9196], ["O", 0.0713, 0.4614, 0.8656], ["O", 0.5643, 0.1502, 0.461], ["Mg", 0.6106, 0.03, 0.3263], ["Mg", 0.6003, 0.3702, 0.1107], ["O", 0.4436, 0.1556, 0.943], ["Mg", 0.1418, 0.0886, 0.1154], ["Mg", 0.0447, 0.0288, 0.6862], ["Mg", 0.3089, 0.4134, 0.1856], ["O", 0.9617, 0.7754, 0.1258], ["O", 0.9767, 0.2356, 0.0082], ["Mg", 0.2692, 0.6914, 0.2454], ["O", 0.5471, 0.3979, 0.9303], ["Ge", 0.9885, 0.4854, 0.2345], ["O", 0.1234, 0.2891, 0.4387], ["O", 0.2056, 0.0469, 0.7515], ["O", 0.2936, 0.4349, 0.9904], ["O", 0.2889, 0.1219, 0.2997], ["O", 0.4194, 0.8121, 0.2393], ["O", 0.8627, 0.5911, 0.2918], ["Mg", 0.8429, 0.1149, 0.9918], ["O", 0.1946, 0.7613, 0.6604], ["O", 0.8214, 0.3533, 0.8153], ["O", 0.7323, 0.2513, 0.067], ["Mg", 0.5097, 0.2567, 0.3204], ["Mg", 0.6054, 0.1167, 0.0373], ["Mg", 0.8993, 0.0203, 0.3041], ["O", 0.7316, 0.496, 0.4978], ["Ge", 0.8403, 0.8649, 0.1086], ["O", 0.5581, 0.2959, 0.6621], ["O", 0.5985, 0.8895, 0.4215], ["O", 0.0613, 0.7388, 0.8612], ["O", 0.0118, 0.044, 0.5148], ["Mg", 0.6516, 0.3787, 0.7829], ["Mg", 0.8619, 0.3561, 0.9894], ["Ge", 0.4921, 0.1694, 0.6003], ["O", 0.4489, 0.7852, 0.6192], ["Mg", 0.5352, 0.6717, 0.179], ["O", 0.3374, 0.6282, 0.8168], ["Ge", 0.0371, 0.738, 0.6896], ["Mg", 0.4231, 0.5415, 0.379], ["Mg", 0.3177, 0.9428, 0.2854], ["O", 0.7592, 0.9743, 0.6118], ["O", 0.6494, 0.5374, 0.1286], ["O", 0.2914, 0.9847, 0.1047], ["Mg", 0.6144, 0.867, 0.6031], ["Mg", 0.2372, 0.2135, 0.7144], ["Mg", 0.8201, 0.1919, 0.7563], ["O", 0.4831, 0.035, 0.6756], ["Mg", 0.9887, 0.736, 0.3128], ["O", 0.2471, 0.4781, 0.6199], ["O", 0.3479, 0.222, 0.5737], ["Mg", 0.9651, 0.592, 0.9057], ["Mg", 0.7623, 0.6888, 0.7652], ["O", 0.4804, 0.5362, 0.5582], ["Ge", 0.6298, 0.5786, 0.5797], ["Mg", 0.4028, 0.3915, 0.6298], ["O", 0.8348, 0.2319, 0.582], ["O", 0.0087, 0.7371, 0.5152], ["Mg", 0.382, 0.1365, 0.1351], ["Mg", 0.5215, 0.0186, 0.8491], ["O", 0.9601, 0.8706, 0.705], ["O", 0.1221, 0.3896, 0.1838], ["Mg", 0.4049, 0.859, 0.057], ["Mg", 0.1359, 0.846, 0.1039], ["Mg", 0.7352, 0.111, 0.5155], ["O", 0.1547, 0.8254, 0.2867], ["O", 0.3642, 0.8882, 0.8539], ["O", 0.5136, 0.6953, 0.9878], ["Mg", 0.1338, 0.4627, 0.4827], ["O", 0.9329, 0.4992, 0.0808], ["O", 0.9228, 0.6237, 0.7135], ["O", 0.2136, 0.1979, 0.986]]}, "run_times": ["r²SCAN and HSE06 on the channel's crystal in our DFT code (8 atoms): 279 s on 16 vCPUs (AMD EPYC).", "melt, quench and vibrations of the glass with PET-MAD, 6 runs (128 atoms): 1,660 to 3,538 s each on 4 vCPUs (AMD EPYC, Intel Xeon).", "r²SCAN relaxation of the glass in our DFT code, 6 runs (128 atoms): 88 to 801 s each on 16 vCPUs (AMD EPYC, Intel Xeon).", "levels of the glass in our DFT code, once with HSE06 and twice with dielectric-dependent PBE0, 6 runs (128 atoms): 299 to 597 s each on 16 vCPUs (AMD EPYC, Intel Xeon).", "melt and quench of the insulator on the channel with PET-MAD, 10 runs (276 atoms): 666 to 2,208 s each on 16 vCPUs (AMD EPYC, Intel Xeon).", "r²SCAN relaxation of the stack in our DFT code, 10 runs (276 atoms): 274 to 683 s each on 16 vCPUs (AMD EPYC, Intel Xeon)."]}